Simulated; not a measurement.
{"formula": "Ba3AgIn3", "space_group": "C2/m", "property": "electric field gradients and quadrupole couplings", "method": {"name": "r²SCAN", "program": "dft", "known_error": "In our tests on 74 crystals, 83 quadrupole couplings of various elements lay typically 10% from the measured ones, and within 25% four times in five, though small ones can be far off."}, "notes": ["The gradients are for atoms at rest. Vzz is the tensor's principal value of largest size. A coupling is the size of eQVzz/h, for the isotope's tabulated quadrupole moment Q (Stone, IAEA, INDC(NDS)-0833, 2021). A site's number counts its element's sites in the structure's order.", "Spin–orbit coupling is left out, which can move the gradients at and beside In. In our tests it moved some heavy elements' by next to nothing, and Bi's in Bi₂Se₃ by over half."], "caution": "Some of these results are doubtful; see the notes after them.", "values": {"sites": {"Ba1": {"Vzz_1e21_V_per_m2": 3.79, "asymmetry": 0.43, "isotope": "137Ba", "quadrupole_coupling_size_MHz": 21.6, "highest_NQR_line_MHz": 11.1}, "Ba2": {"Vzz_1e21_V_per_m2": -2.8, "asymmetry": 0.92, "isotope": "137Ba", "quadrupole_coupling_size_MHz": 16.0, "highest_NQR_line_MHz": 9.03}, "Ba3": {"Vzz_1e21_V_per_m2": 4.78, "asymmetry": 0.18, "isotope": "137Ba", "quadrupole_coupling_size_MHz": 27.3, "highest_NQR_line_MHz": 13.7}, "Ag": {"Vzz_1e21_V_per_m2": 6.11, "asymmetry": 0.61}, "In1": {"Vzz_1e21_V_per_m2": 7.1, "asymmetry": 0.09, "Vzz_axis": "at 85° to its shortest bond (to Ag)", "isotope": "115In", "quadrupole_coupling_size_MHz": 133, "highest_NQR_line_MHz": 22.1}, "In2": {"Vzz_1e21_V_per_m2": 9.28, "asymmetry": 0.5, "Vzz_axis": "at 53° to its shortest bond (to Ag)", "isotope": "115In", "quadrupole_coupling_size_MHz": 173, "highest_NQR_line_MHz": 28.3}, "In3": {"Vzz_1e21_V_per_m2": 6.38, "asymmetry": 0.01, "Vzz_axis": "at 78° to its shortest bond (to In)", "isotope": "115In", "quadrupole_coupling_size_MHz": 119, "highest_NQR_line_MHz": 19.9}}}, "structure": {"cell": {"a": 12.067, "b": 5.291, "c": 17.013, "beta": 109.3}, "sites": [["Ba", "4i", 0.0249, 0, 0.2645], ["Ba", "4i", 0.1801, 0, 0.5744], ["Ba", "4i", 0.3419, 0, 0.8872], ["Ag", "4i", 0.352, 0, 0.1005], ["In", "4i", 0.0948, 0, 0.9591], ["In", "4i", 0.3224, 0, 0.2635], ["In", "4i", 0.4803, 0, 0.5813]], "relaxed_in": "r²SCAN", "starting_structure": "a calculated one from the Alexandria database"}, "ground_state": {"method": "r²SCAN", "program": "dft", "energy_above_hull_meV_per_atom": 66, "magnetic_order": "none"}, "notes_on_the_results": {"notes": ["By Löwdin's projections, In1's p orbital along the axis of Vzz holds 0.72 electrons, and the two across it 0.78 each on average; In2's p orbital along the axis of Vzz holds 0.71 electrons, and the two across it 0.80 each on average; In3's p orbital along the axis of Vzz holds 0.74 electrons, and the two across it 0.78 each on average. These counts move charge from anions to cations, so they compare only between sites with like neighbours, and to about 0.03 electron. In our tests an imbalance of under 0.2 electron followed the gradient poorly.", "At Ba1, Ba2, Ba3 and Ag, a coarser mesh of k-points may change the gradient by up to a quarter, or by 0.04 × 10²¹ V/m² where it is small.", "Where the asymmetry is near 1, Vzz's sign and axis say little."]}, "run_times": {"this_property": ["r²SCAN single point with electric field gradients, 2 runs (14 atoms): 29 s (200 k-points) and 37 s (400 k-points) on 16 vCPUs (Intel Xeon).", "r²SCAN single point (14 atoms, 200 k-points): 35 s on 16 vCPUs (Intel Xeon).", "Together these used 27 vCPU-minutes."]}}